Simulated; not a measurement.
{"formula": "Sr2LaAgTe4", "space_group": "P2/m", "property": "Bader charges", "method": {"name": "r²SCAN+rVV10, with Bader's analysis of the density", "program": "our DFT code", "known_error": "In our tests on over 100 crystals, our DFT code's and VASP's mean charges of an element differed by 0.01 e in the median, and by about 0.3 e at most, in perchlorates, where our DFT code's match a calculation with all the electrons."}, "notes": ["Sites are numbered by element in the order of the structure's list, and are given only where an element's atoms differ by 0.05 e or more.", "A Bader charge is not an oxidation state: in a salt it's usually smaller, and in an alloy it also counts how the atoms share the space.", "Our own script averages the atoms' charges, and gives any maximum of the density on a bond between two like atoms of a non-metal or metalloid to those atoms.", "The values leave out spin–orbit coupling.", "The remaining notes are on the crystal's structure and ground state.", "r²SCAN+rVV10 puts Cu's and Ag's filled d levels too high, so such a compound's gap is typically 0.6 to 1.1 eV too narrow, and can close."], "values": {"mean_charges_e": {"Ag": 0.33, "Sr": 1.47, "La": 1.76, "Te": -1.25}, "charges_of_unlike_sites_e": {"Te1": -1.29, "Te2": -1.22}, "mean_basin_volumes_Å3": {"Ag": 23.0, "Sr": 20.4, "La": 23.4, "Te": 46.8}}, "structure": {"cell": {"a": 7.902, "b": 4.625, "c": 7.989, "beta": 109.94}, "sites": [["Ag", "1a", 0, 0, 0], ["Sr", "1f", 0, 0.5, 0.5], ["Sr", "1g", 0.5, 0, 0.5], ["La", "1e", 0.5, 0.5, 0], ["Te", "2m", 0.2514, 0, 0.7587], ["Te", "2n", 0.2382, 0.5, 0.2306]], "relaxed_in": "r²SCAN+rVV10", "starting_structure": "a calculated one from the Alexandria database"}, "ground_state": {"method": "r²SCAN+rVV10", "program": "our DFT code", "energy_above_hull_meV_per_atom": 107, "magnetic_order": "none"}, "run_times": {"this_property": ["Our DFT code, r²SCAN+rVV10 single point with Bader charges (8 atoms, 128 k-points): 34 s on 4 vCPUs (AMD EPYC)."]}}